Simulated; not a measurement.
{"title": "On chlorinated monoclinic HfO₂(-111), with 9.2 Cl per nm², one Hf atom takes 1 C₂H₅ in exchange for the surface's halide", "sort": "ligand exchange", "process": "A model of a step in thermal atomic layer etching. Materials and reagents are varied systematically, so this pair needn't be a known or workable etch.", "surface": "chlorinated monoclinic HfO₂(-111), with 9.2 Cl per nm². The reacting atom is one of the top Hf atoms, chosen for its bonds to Cl. As prepared it has 4 O and 3 Cl as neighbours, of which no Cl is terminal. But the starting surface here is a rebuilt form that a search found, 0.76 eV below the prepared one in r²SCAN+rVV10, in which the Hf atom has already come out onto the surface, 3.2 Å from its site, and has 5 Cl and 1 O as neighbours. Some O and Cl have also changed sites.", "notation": "Each energy is that of its equation's right side less the left, so it's negative where energy is released. What isn't in square brackets is a gas.", "series": [{"series": "On chlorides, heavier halides and chlorinated surfaces, a metal atom takes 1 C₂H₅ in exchange for the surface's halide", "what_changes": "the surface", "here": "chlorinated monoclinic HfO₂(-111), with 9.2 Cl per nm²"}, {"series": "On surfaces of HfO₂ that end in a halide, a metal atom takes 1 C₂H₅ in exchange for the surface's halide", "what_changes": "the face or the site", "here": "chlorinated monoclinic HfO₂(-111), with 9.2 Cl per nm²"}, {"series": "On chlorinated monoclinic HfO₂(-111), with 9.2 Cl per nm², one Hf atom takes 1 of an anionic ligand in exchange for the surface's halide", "what_changes": "the ligand", "here": "C₂H₅"}, {"series": "On chlorinated monoclinic HfO₂(-111), with 9.2 Cl per nm², one Hf atom takes one C₂H₅ after another", "what_changes": "their number", "here": 1}], "method": {"slab": "The slab was cut from the bulk crystal, with 3 trilayers, of which the lowest is held. Some of the top layer's O were each exchanged for two Cl, at places that were sought with the learned potential PET-MAD and ranked in r²SCAN+rVV10. Its back has the same ending, which is held too. For this record DFT relaxed all but the 42 held atoms of the slab's 120 (Hf₃₆O₆₀Cl₂₄), in a periodic cell of 11.87 by 12.09 Å at 114° (1.31 nm²) that is 30 Å high.", "dft": "Plane-wave PAW DFT in our DFT code, with a cutoff of 570 eV (around which the plane waves fade out), the Γ point alone, Gaussian smearing of 0.02 eV and a dipole correction. Each gas is one molecule in a box, at the same cutoff. Structures were converged on r²SCAN+rVV10's own forces, to 0.03 eV/Å unless a doubt says otherwise, by our optimiser, in which a learned potential only chooses the next point. Each energy is then a single point with a search for lower electronic states, magnetic ones included. The values in HSE06-D3(BJ), rev-vdW-DF2, RPBE and ωB97M-V are such single points on r²SCAN+rVV10's structures, and not those methods' own minima or saddles. RPBE has no dispersion term, so can put a state that dispersion binds, as it does a large adsorbed molecule, far too high.", "search": "Each changed surface was searched with the potential PET-MAD-S 1.6, learned from r²SCAN without spin, with D3(BJ) added, in 288 to 528 relaxations from random starts, short hot dynamics, ligands placed anew and hops of anions. Only forms in which every ligand is whole and bonded to the reacting atom, and no other metal atom has moved by over 1.6 Å, were counted. Those counts include a deeper search, from new starts and with more moves of anions, for the starting surface, the surface with 1 C₂H₅ on its Hf atom and 1 Cl fewer and the surface without its Hf atom and 4 Cl. The prepared surface stays the start unless DFT puts another form over 0.1 eV lower. The vacancy was also searched without the limit on moves, which gained 0.1 eV at most. More starts were then made from these states' forms and their relatives' (with other ligands, or more or fewer, on this slab or a like one), and most were first relaxed and ranked with a second learned potential. Such a start led DFT to the given form of [the starting surface] and [the surface with 1 C₂H₅ on its Hf atom and 1 Cl fewer]. This record's counts and times leave out that ranking, and the starts that weren't kept. Molecules' shapes and spins were searched with the learned potential OrbMol-v2. DFT relaxed the lowest one or few of each, and its own lowest is given. A lower form may exist."}, "known_errors": ["This sort missed our check against the temperatures at which chlorosilanes and TiCl₄ begin to etch fluoride powders, which tests only an order. Over 17 cases, the energy of an atom's whole removal from one flat face in r²SCAN+rVV10 put 28 of 38 like pairs (74%) in the measured order, where the mark was 75% and chance gives 50%. Those cases rest on seven slabs, and no other ligand or sort of surface was tested.", "A search with twice the effort and another seed led DFT to a form of one of the changed surfaces over 0.1 eV lower in 11 of 46 repeated cases (by up to 1.33 eV). Those repeats were made without any deeper search. On halides, slabs with 1.5 to 2.1 times the atoms changed 12 cases' energies by 0.076 eV on average (2.1% of their mean size), and by at most 0.22. VASP, on the same structures and where it found the same total moments, changed 26 cases' energies by 0.035 eV on average (1.3% of their mean size), and by at most 0.18. A finer k-mesh changed 24 cases' energies by 0.007 eV on average (0.2% of their mean size), and by at most 0.08.", "With two or more ligands on the atom, one search alone can miss a far lower form. ", "Molecules and crystals passed our check of the changes between like cases, against measured or tabulated enthalpies, which include the vibrations that these energies lack. r²SCAN+rVV10's mean errors, with their shares of the enthalpies' mean size, were 0.17 eV (5%) for 19 sublimations of halides, 0.10 eV (9%) for 13 gaseous dimers and adducts, 0.31 eV (33%) for 9 gas reactions that each exchange two to four F for Cl (half of it from InF₃ alone) and 0.33 eV (35%) for 4 reactions that form gaseous acetylacetonates. In the first two groups its values mostly lie above the enthalpies. On r²SCAN+rVV10's structures the four shares were 4, 8, 50 and 52% in HSE06-D3(BJ); 11, 10, 39 and 46% in rev-vdW-DF2; 43, 42, 41 and 53% in RPBE; 4, 5, 35 and 24% in ωB97M-V.", "Energies are electronic ones, extrapolated to no smearing, with no zero-point, thermal or entropy terms and no spin–orbit coupling. They hold for this slab and coverage, and the slab's size wasn't varied for this case.", "These are differences between minima. No barrier was calculated, nor any decomposition of the ligands, and each gas is the one written molecule, though some would condense or form larger ones."], "doubts": ["Its Cl are crowded, as close as about 3 Å, so taking one off also releases strain."], "values": [{"quantity": "energy to take up the last ligand from its acid", "definition": "[the starting surface] + C₂H₆ → [the surface with 1 C₂H₅ on its Hf atom and 1 Cl fewer] + HCl", "eV": {"r²SCAN+rVV10": 2.01, "HSE06-D3(BJ)": 1.97, "rev-vdW-DF2": 1.96, "RPBE": 2.09, "ωB97M-V": 1.94}, "agreement": "The 4 methods with dispersion agree on the sign, and span 0.07 eV, or 3% of r²SCAN+rVV10's value. RPBE, without dispersion, has the same sign as r²SCAN+rVV10."}, {"quantity": "energy for the atom to leave with its ligands", "definition": "[the surface with 1 C₂H₅ on its Hf atom and 1 Cl fewer] → [the surface without its Hf atom and 4 Cl] + HfCl₃(C₂H₅)", "eV": {"r²SCAN+rVV10": 2.4, "HSE06-D3(BJ)": 2.64, "rev-vdW-DF2": 1.95, "RPBE": 0.04, "ωB97M-V": 2.65}, "agreement": "The 4 methods with dispersion agree on the sign, and span 0.70 eV, or 29% of r²SCAN+rVV10's value. RPBE, without dispersion, has the same sign as r²SCAN+rVV10."}, {"quantity": "energy for the atom to leave as its plain halide", "definition": "[the starting surface] → [the surface without its Hf atom and 4 Cl] + HfCl₄", "eV": {"r²SCAN+rVV10": 2.27, "HSE06-D3(BJ)": 2.53, "rev-vdW-DF2": 1.85, "RPBE": 0.02, "ωB97M-V": 2.51}, "agreement": "The 4 methods with dispersion agree on the sign, and span 0.68 eV, or 30% of r²SCAN+rVV10's value."}, {"quantity": "energy of the whole removal from this site", "definition": "[the starting surface] + C₂H₆ → [the surface without its Hf atom and 4 Cl] + HfCl₃(C₂H₅) + HCl", "eV": {"r²SCAN+rVV10": 4.41, "HSE06-D3(BJ)": 4.61, "rev-vdW-DF2": 3.91, "RPBE": 2.13, "ωB97M-V": 4.6}, "agreement": "The 4 methods with dispersion agree on the sign, and span 0.70 eV, or 16% of r²SCAN+rVV10's value. RPBE, without dispersion, has the same sign as r²SCAN+rVV10."}], "notes": ["Around the vacancy, 1 of the surface's own O has changed site. That state's energy includes this, on which the methods can differ much."], "states": {"about": "All of these are r²SCAN+rVV10's, unless a key names another method. An atom's number is its place in the cell, and a bonded neighbour is any atom within about 1.3 times the sum of the covalent radii. A slab's gap and edges are those of the whole thin slab at its k-points, surface states and underside included, so they aren't the material's own. Where a molecule has no bound empty level, its LUMO is a state of its box. The dipole is the whole cell's, and is positive where its positive end is on top. Numbers differ from state to state. Positions are those of the reacting atom, its ligands and their bonded neighbours, or of the atoms around a vacancy, with the vacuum along +z.", "each": [{"state": "the starting surface", "formula": "Hf₃₆O₆₀Cl₂₄", "other_starts_relaxed_by_dft_lie_higher_by_eV": [0.72, 0.72, 0.75, 0.76], "bonded_neighbours_Å": {"Hf107": "O104 2.06, Cl109 2.29, Cl110 2.34, Cl120 2.50, Cl114 2.52, Cl116 2.86"}, "bonds_that_tie_it_to_the_surface_Å": {"Hf107": [2.06, 2.5, 2.52, 2.86]}, "bader_charges_e": {"Hf107": 2.5}, "gap_eV": {"r²SCAN+rVV10": 3.55, "HSE06-D3(BJ)": 4.51}, "band_edges_from_the_vacuum_eV": {"r²SCAN+rVV10": {"highest_filled": -7.9, "lowest_empty": -4.36}, "HSE06-D3(BJ)": {"highest_filled": -8.5, "lowest_empty": -4.0}}, "dipole_e_Å": -0.1, "positions_Å": "O104 6.71 9.08 15.71; Hf107 6.29 8.54 17.65; Cl109 7.94 8.76 19.23; Cl110 4.61 7.65 19.00; Cl114 7.03 6.25 16.92; Cl116 3.93 8.69 16.04; Cl120 5.54 10.93 17.63"}, {"state": "the surface with 1 C₂H₅ on its Hf atom and 1 Cl fewer", "formula": "Hf₃₆C₂H₅O₆₀Cl₂₃", "other_starts_relaxed_by_dft_lie_higher_by_eV": [0.73, 0.73, 0.73, 0.99, 0.99, 0.99, 1.45], "bonded_neighbours_Å": {"Hf107": "O104 2.07, C120 2.15, Cl110 2.35, Cl119 2.51, Cl113 2.52, Cl115 2.92"}, "bonds_that_tie_it_to_the_surface_Å": {"Hf107": [2.07, 2.51, 2.52, 2.92]}, "ligands'_bonds_to_metal_atoms_Å": ["C₂H₅: C120–Hf107 2.15"], "rise_from_its_starting_place_Å": 0.0, "bader_charges_e": {"Hf107": 2.43, "C120": -0.49, "sum over the ligands": -0.43}, "gap_eV": {"r²SCAN+rVV10": 2.7, "HSE06-D3(BJ)": 3.64}, "band_edges_from_the_vacuum_eV": {"r²SCAN+rVV10": {"highest_filled": -6.82, "lowest_empty": -4.12}, "HSE06-D3(BJ)": {"highest_filled": -7.4, "lowest_empty": -3.77}}, "dipole_e_Å": 0.07, "positions_Å": "O104 6.71 9.07 15.68; Hf107 6.33 8.53 17.65; Cl110 4.67 7.71 19.09; Cl113 7.07 6.24 16.93; Cl115 3.89 8.72 16.06; Cl119 5.59 10.93 17.63; C120 7.92 8.69 19.09; C121 7.85 9.87 20.07; H122 7.74 7.74 19.64; H123 8.91 8.59 18.65; H124 6.87 9.96 20.53; H125 8.58 9.75 20.88; H126 8.07 10.81 19.57"}, {"state": "C₂H₆", "formula": "C₂H₆", "bonded_neighbours_Å": {"H1": "C2 1.09"}, "bader_charges_e": {"H1": -0.02, "C2": 0.06}}, {"state": "HCl", "formula": "HCl", "bonded_neighbours_Å": {"H1": "Cl2 1.28"}, "bader_charges_e": {"H1": 0.29, "Cl2": -0.29}}, {"state": "the surface without its Hf atom and 4 Cl", "formula": "Hf₃₅O₆₀Cl₂₀", "other_starts_relaxed_by_dft_lie_higher_by_eV": [0.0, 0.34, 0.34, 0.5], "bonded_neighbours_Å": {"Cl115": "Hf94 2.48, Hf101 2.60", "O104": "Hf88 1.93, Hf101 1.98", "Hf101": "O104 1.98, O98 1.98, O77 2.00, O93 2.15, O87 2.29, Cl115 2.60", "Hf94": "O99 2.06, O85 2.11, O82 2.12, O93 2.16, O73 2.22, Cl115 2.48, Cl111 2.68", "Cl108": "Hf59 2.53, Hf89 2.55", "Cl109": "Hf95 2.54, Hf100 2.62", "Hf89": "O105 2.04, O80 2.05, O85 2.20, O83 2.25, O71 2.34, Cl114 2.38, Cl108 2.55", "Hf88": "O104 1.93, O84 2.08, O92 2.14, O79 2.20, O72 2.24, O87 2.26, Cl113 2.69"}, "gap_eV": {"r²SCAN+rVV10": 3.48, "HSE06-D3(BJ)": 4.45}, "dipole_e_Å": 0.34, "positions_Å": "Hf88 2.24 9.04 14.48; Hf89 7.80 5.41 14.71; Hf94 8.46 9.37 14.71; Hf101 5.12 10.62 14.81; O104 3.85 9.27 15.52; Cl108 5.81 6.82 13.96; Cl109 3.71 5.14 16.27; Cl115 6.57 9.03 16.29"}, {"state": "HfCl₃(C₂H₅)", "formula": "HfC₂H₅Cl₃", "other_starts_relaxed_by_dft_lie_higher_by_eV": [0.0], "bonded_neighbours_Å": {"Hf1": "C5 2.15, Cl4 2.31, Cl3 2.31, Cl2 2.31"}, "bader_charges_e": {"Hf1": 2.32, "Cl2": -0.63, "Cl3": -0.63, "Cl4": -0.63, "C5": -0.47}, "homo_lumo_gap_eV": {"r²SCAN+rVV10": 4.56, "HSE06-D3(BJ)": 5.5}, "positions_Å": "Hf1 8.53 9.09 8.48; Cl2 6.24 9.45 8.32; Cl3 9.63 10.64 9.79; Cl4 9.55 8.68 6.44; C5 8.70 7.24 9.57; C6 8.08 7.28 10.97; H7 8.24 6.45 8.96; H8 9.77 6.99 9.62; H9 7.02 7.50 10.93; H10 8.55 8.04 11.60; H11 8.20 6.32 11.49"}, {"state": "HfCl₄", "formula": "HfCl₄", "bonded_neighbours_Å": {"Hf1": "Cl5 2.30, Cl4 2.30, Cl2 2.30, Cl3 2.30"}, "bader_charges_e": {"Hf1": 2.39, "Cl5": -0.6}}]}, "run_times": ["r²SCAN+rVV10 relaxation in our DFT code, with the learned potential PET-MAD choosing the steps, 25 runs (115 to 126 atoms): 49 to 335 s each on 16 vCPUs (AMD EPYC, AMD EPYC 9755, Intel Xeon, Intel Xeon 6975P-C).", "r²SCAN+rVV10 single point in our DFT code, with a search for lower electronic states, 25 runs (115 to 126 atoms): 109 to 417 s each on 16 vCPUs (AMD EPYC, AMD EPYC 9755, Intel Xeon).", "search for low forms with the learned potential PET-MAD and D3(BJ), 4 runs (115 to 126 atoms): 1,483 to 2,975 s each on 16 vCPUs (AMD EPYC, Intel Xeon).", "search for low forms with the learned potential PET-MAD and D3(BJ), 3 runs (115 to 120 atoms): 1,703 to 2,134 s each on 32 vCPUs (AMD EPYC, Intel Xeon).", "rev-vdW-DF2 single point in our DFT code, with a search for lower electronic states, 4 runs (115 to 126 atoms): 59 to 183 s each on 16 vCPUs (AMD EPYC, AMD EPYC 9755).", "RPBE single point in our DFT code, with a search for lower electronic states, 4 runs (115 to 126 atoms): 42 to 152 s each on 16 vCPUs (AMD EPYC, AMD EPYC 9755).", "HSE06-D3(BJ) single point in our DFT code, with a search for lower electronic states, 2 runs (120 to 126 atoms): 22 to 25 s each on one H100.", "ωB97M-V single point in our DFT code, with a search for lower electronic states, 2 runs (120 to 126 atoms): 69 to 77 s each on one H100.", "search for a molecule's low forms with the learned potential OrbMol-v2, 4 runs (2 to 11 atoms): 9 to 27 s each on 8 vCPUs (AMD EPYC, Intel Xeon).", "r²SCAN+rVV10 relaxation of a molecule in our DFT code, with the learned potential OrbMol-v2 choosing the steps, 5 runs (2 to 11 atoms): 13 to 138 s each on 16 vCPUs (AMD EPYC, Intel Xeon).", "r²SCAN+rVV10 single point of a molecule in our DFT code, with a search for lower electronic states, 5 runs (2 to 11 atoms): 37 to 119 s each on 8 vCPUs (AMD EPYC, Intel Xeon).", "rev-vdW-DF2 single point of a molecule in our DFT code, with a search for lower electronic states, 4 runs (2 to 11 atoms): 21 to 39 s each on 8 vCPUs (AMD EPYC).", "RPBE single point of a molecule in our DFT code, with a search for lower electronic states, 4 runs (2 to 11 atoms): 9 to 29 s each on 8 vCPUs (AMD EPYC, Intel Xeon).", "HSE06-D3(BJ) single point of a molecule in our DFT code, with a search for lower electronic states, 2 runs (2 to 8 atoms): 17 to 24 s each on 8 vCPUs (AMD EPYC).", "ωB97M-V single point of a molecule in our DFT code, with a search for lower electronic states, 2 runs (2 to 8 atoms): 60 to 65 s each on 8 vCPUs (AMD EPYC).", "HSE06-D3(BJ) single point in our DFT code, with a search for lower electronic states (115 atoms): 23 s on one H200.", "ωB97M-V single point in our DFT code, with a search for lower electronic states (115 atoms): 60 s on one H200.", "HSE06-D3(BJ) single point of a molecule in our DFT code, with a search for lower electronic states (11 atoms): 65 s on 16 vCPUs (Intel Xeon).", "ωB97M-V single point of a molecule in our DFT code, with a search for lower electronic states (11 atoms): 117 s on 16 vCPUs (Intel Xeon).", "HSE06-D3(BJ) single point of a molecule in our DFT code, with a search for lower electronic states (5 atoms): 12 s on one H100.", "ωB97M-V single point of a molecule in our DFT code, with a search for lower electronic states (5 atoms): 16 s on one H200.", "HSE06-D3(BJ) single point in our DFT code, with a search for lower electronic states (115 atoms): 547 s on 16 vCPUs (AMD EPYC).", "ωB97M-V single point in our DFT code, with a search for lower electronic states (115 atoms): 2,744 s on 16 vCPUs (AMD EPYC)."]}